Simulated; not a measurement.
{"formula": "Rb3Bi2Cl6F3", "space_group": "P-3m1", "property": "relaxed structure and formation energy", "method": {"name": "r²SCAN+rVV10", "program": "dft"}, "notes": ["A learned potential took the relaxation's first steps, and DFT finished it. No distortion of lower symmetry was looked for, except any that an order of spins or orbitals brings, so the crystal may be unstable against one.", "The values with spin–orbit coupling rest on a further run, with no atom moved. All the others leave it out. In our tests on four compounds of Pb, formation energies lay 0.12 eV per atom below measured enthalpies on average without the coupling, and 0.03 below with it.", "The hull is built from a list of measured and predicted phases of these elements, in the same method. Most of those were relaxed by a learned potential and then loosely by DFT, which in a few left the potential's cell as it was.", "Without spin–orbit coupling, which lowers free atoms of Tl, Pb, Bi and Po, the cohesive energy is too high.", "A label such as Rb1 counts that element's sites, in the structure's order.", "The formation energy is relative to bcc Rb, rhombohedral Bi, Cl₂ molecules and F₂ molecules.", "Our list of phases has no other structure of this formula, so none was compared.", "Without spin–orbit coupling, the gap in r²SCAN+rVV10 of a compound of Pb, Bi or Po can be far wider than the real one, as it is in PbTe and Bi₂Te₃.", "With spin–orbit coupling a gap in r²SCAN+rVV10 is usually too narrow, so it needn't be nearer the real one than the gap without."], "values": {"formation_energy_eV_per_atom": -2.076, "energy_above_hull_meV_per_atom": 70, "cohesive_energy_eV_per_atom": 3.37, "band_gap_eV": 3.5, "gap_is_direct": true, "least_direct_gap_eV": 3.5, "density_g_per_cm3": 4.14, "volume_Å3_per_atom": 27.03, "magnetic_order": "none", "formation_energy_with_spin_orbit_eV_per_atom": -2.01, "band_gap_with_spin_orbit_eV": 2.7, "least_direct_gap_with_spin_orbit_eV": 2.75, "dimensions_of_bonding": 3, "is_polar": false, "nearest_neighbours_Å": {"Bi–F": 2.37, "Bi–Cl": 2.6, "Rb–Cl": 3.4}, "neighbours": {"Rb1": "6 Cl at 3.40 Å and 6 F at 3.57 Å [RbCl₆F₆ cuboctahedron]", "Rb2": "9 Cl (3 at 3.44 and 6 at 3.59 Å)", "Bi": "3 F at 2.37 Å and 3 Cl at 2.60 Å", "Cl": "1 Bi at 2.60 Å and 4 Rb (1 at 3.40, 1 at 3.44 and 2 at 3.59 Å)", "F": "2 Bi at 2.37 Å (180° apart) and 2 Rb at 3.57 Å"}, "lowest_mixture_of_other_formulas": [{"formula": "Rb3BiCl6", "space_group": "P2_1/c", "share_of_atoms": 0.357, "formation_energy_eV_per_atom": -1.933, "structure_is_by_analogy": true}, {"formula": "Rb2BiCl5", "space_group": "Pnma", "share_of_atoms": 0.343, "formation_energy_eV_per_atom": -1.843, "structure_is_from": "Alexandria"}, {"formula": "RbBi3F10", "space_group": "Fm-3m", "share_of_atoms": 0.3, "formation_energy_eV_per_atom": -2.745, "structure_is_from": "the Materials Project"}], "energy_above_that_mixture_meV_per_atom": 70}, "structure": {"cell": {"a": 7.141, "c": 8.57}, "sites": [["Rb", "1a", 0, 0, 0], ["Rb", "2d", "1/3", "2/3", 0.3636], ["Bi", "2d", "1/3", "2/3", 0.8637], ["Cl", "6i", 0.1648, 0.8352, 0.6822], ["F", "3e", 0.5, 0, 0]], "relaxed_in": "r²SCAN+rVV10", "before_relaxation": {"source": "a calculated one, made by putting other elements into a structure from the Materials Project or the Crystallography Open Database and relaxing it with the learned potential PET-OMat", "space_group": "P-3m1", "cell": {"a": 7.305, "c": 8.969}, "sites": [["Rb", "1a", 0, 0, 0], ["Rb", "2d", "1/3", "2/3", 0.3788], ["Bi", "2d", "1/3", "2/3", 0.8701], ["Cl", "6i", 0.168, 0.832, 0.6925], ["F", "3e", 0.5, 0, 0]]}}, "notes_on_the_results": {"notes": ["Through its 3 Cl and 3 F, Bi shares corners with 3 Bi (Bi–F–Bi 180°). That count leaves out Rb.", "No moments survive from a start with parallel spins.", "The band gap is direct, at Γ."], "on_the_method": {"known_error": "On compounds with a large volume per atom in our tests, it missed measured formation enthalpies by 0.06 eV per atom and volumes by 1.7% on average. Its competing phases and elements may have used any of our builds. Put on one zero, their energies agreed within 0.13 meV per atom in nine of ten, but about one magnetic run in fifty ended in another state."}}, "run_times": {"relaxation_and_ground_state": ["The learned potential PET-MAD, first guess at the structure, which DFT may not use (14 atoms): 8 s on 4 vCPUs (AMD EPYC).", "r²SCAN+rVV10 single point, 3 runs (14 atoms): from 8 s (18 k-points) to 27 s (36 k-points, spin-polarised) on 4 vCPUs (Intel Xeon), summing to 56 s.", "r²SCAN+rVV10 relaxation (14 atoms, 36 k-points, 6 steps): 9 s on 16 vCPUs (Intel Xeon).", "r²SCAN+rVV10 single point with band energies (14 atoms, 36 k-points, bands at 24 k-points): 9 s on 16 vCPUs (Intel Xeon).", "r²SCAN+rVV10 single point with band energies (14 atoms, 36 k-points, bands at 3 k-points): 8 s on 4 vCPUs (Intel Xeon).", "r²SCAN+rVV10+SOC single point with band energies, 2 runs (14 atoms, 18 k-points): 5 s (with a search for the band edges over many further k-points) and 7 s (bands at 8 k-points) on 16 vCPUs.", "Together these used 13 vCPU-minutes."]}}